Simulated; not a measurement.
{"formula": "CsAs2Se3", "space_group": "Pnma", "property": "point defect", "of": {"defect": "I on Se's site", "site": ["Se", "4c", 0.0945, 0.25, 0.5936]}, "method": {"name": "HSE06 supercell at one k-point, with the atoms held where r²SCAN+rVV10 left them after a search in PBEsol, and corrected for its size", "program": "VASP 6.6.1, with our DFT code for the band gap and the permittivities, and pydefect 0.10.1 for the correction"}, "notes": ["Charges from +1 to −1 were calculated, in a supercell of 96 atoms whose images lie 14.9 Å apart. There, at one mean-value k-point, away from Γ, VASP relaxed twelve defect structures with PBEsol, and then, with r²SCAN+rVV10, the best at each charge that the defect held. A relaxation stops, often at its first step in the second functional, once it is predicted to gain under 4 meV more in the first or 8 meV in the second, and that gain is counted. One that runs out of steps may have up to 50 meV left. The size correction (after Kumagai and Oba) uses a static permittivity of 10.2 to 16.5 by axis. Of three sites it is on the one that is lowest at a charge of +1, by 0.14 and 0.22 eV in PBEsol. Its other charges were started only there, and on another site its levels may differ. Of the four sites that Se has, only three were calculated.", "Only the nearest neighbours are listed, so longer bonds may be left out.", "The remaining notes are on the crystal's structure and ground state.", "The gap in r²SCAN+rVV10 is typically 20 to 30% too narrow, by our tests."], "caution": "Some of these results are doubtful; see the notes after them.", "values": {"host_band_gap_eV": 2.08, "stable_charges": [1, 0, -1], "transition_levels": [{"charges": "+1/0", "above_valence_band_eV": 1.33, "below_conduction_band_eV": 0.74}, {"charges": "0/-1", "above_valence_band_eV": 1.39, "below_conduction_band_eV": 0.69}]}, "structure": {"cell": {"a": 14.734, "b": 7.474, "c": 13.357}, "sites": [["Cs", "4c", 0.0808, 0.25, 0.0964], ["Cs", "4c", 0.4061, 0.25, 0.0886], ["As", "4c", 0.2896, 0.25, 0.434], ["As", "4c", 0.4852, 0.25, 0.7785], ["As", "8d", 0.2439, 0.5812, 0.2275], ["Se", "4c", 0.0945, 0.25, 0.5936], ["Se", "4c", 0.3918, 0.25, 0.57], ["Se", "8d", 0.1151, 0.5117, 0.3372], ["Se", "8d", 0.1396, 0.0085, 0.8545]], "relaxed_in": "r²SCAN+rVV10", "starting_structure": "a calculated one from the Materials Project"}, "ground_state": {"method": "r²SCAN+rVV10", "program": "our DFT code", "energy_above_hull_meV_per_atom": 0, "magnetic_order": "none"}, "notes_on_the_results": {"notes": ["VASP then ran HSE06 on three of the defect's structures and on the perfect cell, with the atoms held. Those are the states that were stable in r²SCAN or might become so, and the hybrid hasn't tested any other charge. The valence-band top is the perfect cell's highest level, moved by r²SCAN's step from its k-point to the true top, and the gap of 2.1 eV is HSE06's by our DFT code.", "As the Fermi level rises through the gap, the defect's charge goes from +1 to 0, then −1. (+1/0) lies 1.33 eV above the valence-band top and 0.74 eV below the conduction-band bottom. (0/−1) lies 1.39 eV above the valence-band top and 0.69 eV below the conduction-band bottom.", "Counting from the valence-band top, the study from r²SCAN+rVV10's energies, in the same gap, has (+1/0) at 1.21 eV; (0/−1) at 1.35 eV.", "At a charge of +1, it has 1 As at 2.75 Å, where Se had 1 As at 2.35 Å. At a charge of 0, with one unpaired electron and 62% of the atoms' spin on two As, it has 4 As at 3.11 to 3.40 Å, 3 Cs at 3.76 to 3.79 Å and 2 Se at 3.77 Å, where Se had 4 As at 2.35 to 3.58 Å, 3 Cs at 3.69 to 3.74 Å and 2 Se at 3.96 Å, and lies 0.3 Å off the site. At a charge of −1, it has 4 As at 3.27 to 3.35 Å, 2 Se at 3.73 Å and 3 Cs at 3.74 to 3.79 Å, where Se had 3 As at 2.35 to 3.23 Å and 3 Cs at 3.69 to 3.74 Å, and lies 0.4 Å off the site.", "The charge 0 is stable by only 0.03 eV, which is within this method's error, so it may not be stable at all."], "on_the_method": {"known_error": "Twenty donors' levels were 0.13 eV from measured ones on average, but the eight deeper than 0.1 eV were 0.3 off and the worst 1.2."}}, "run_times": {"this_property": ["Our DFT code, r²SCAN single point, 2 runs (48 atoms): 22 s (12 k-points) and 33 s (45 k-points) on 16 vCPUs (AMD EPYC).", "Our DFT code, r²SCAN single point with band energies, 3 runs (48 atoms): from 36 s (16 k-points, bands at 4 k-points) to 1.9 min (12 k-points, bands at 57 k-points) on 16 vCPUs (AMD EPYC), summing to 4.0 min.", "Our DFT code, HSE06 single point with band energies (48 atoms, 4 k-points, bands at 3 k-points): 1.9 h on 32 vCPUs (AMD EPYC).", "Our DFT code, r²SCAN DFPT Γ-point phonons, permittivity and Born charges with their ground state (48 atoms, 12 k-points, further k-points of its own for the field's response): 8.6 min on 16 vCPUs (AMD EPYC).", "pydefect, finite-size charge corrections, 13 runs: 2 to 3 s each on 4 vCPUs, summing to 27 s.", "Its runs, timed or not, include those on the perfect crystal, and the semilocal search for the defect's structures."]}}